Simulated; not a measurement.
{"formula": "CaLaRh2N2", "space_group": "P-4m2", "property": "surface energy and work function", "of": {"face": "(1 0 0)", "terminations": ["CaLaN, with Rh2N at 1.89 Å beneath it as cut", "Rh2N, with CaLaN at 1.89 Å beneath it as cut"]}, "method": {"name": "r²SCAN on a slab", "program": "dft", "known_error": "In our r²SCAN tests, work functions were 0.2 eV too low on average and up to 0.7 (37 faces of 16 crystals), and five elements' mean surface energies within 21% of measurement; compounds' are untested."}, "notes": ["The surface stress is rough: in our test on one face of a metal, it went from 0.8 to 1.9 N/m with the mesh and the thickness.", "The cut breaks 14.7 Ca–Rh (3.19 Å), 14.7 La–Rh (3.26 Å), 3.7 Ca–N (2.57 Å), 3.7 La–La (3.78 Å), 3.7 La–N (2.65 Å) and 3.7 Rh–N (1.89 Å) bonds per nm², for the two new faces together.", "The slab's two sides differ, so its energy and stress are their means, and any pair of numbers is in the order of the terminations.", "The slab is bare and stoichiometric. A learned potential (PET-OMat) chose its cut and starting positions, from which r²SCAN relaxed it, with its middle held. A reconstruction may have been missed, and no other thickness was tried."], "values": {"mean_surface_energy_J_per_m2": 1.74, "work_function_eV": [2.52, 4.64], "mean_tensile_surface_stress_averaged_over_directions_N_per_m": 1.5, "outer_atoms_move_out_from_slab_middle_A": [{"Ca": -0.24, "La": 0.01, "N": 0.14}, {"Rh": {"least": -0.2, "greatest": -0.06}, "N": -0.03}]}, "structure": {"cell": {"a": 3.778, "c": 7.202}, "sites": [["Ca", "1a", 0, 0, 0], ["La", "1d", 0, 0, 0.5], ["Rh", "2f", 0.5, 0.5, 0.2413], ["N", "2g", 0, 0.5, 0.2411]], "relaxed_in": "r²SCAN", "starting_structure": "a calculated one from the Open Quantum Materials Database", "slab": {"atoms": 24, "thickness_A": 15.1, "surface_cell": {"a": 3.78, "b": 7.2, "gamma": 90.0}}}, "ground_state": {"method": "r²SCAN", "program": "dft", "energy_above_hull_meV_per_atom": 0, "magnetic_order": "none"}, "notes_on_the_results": {"notes": ["Another cut of this face gives 1.57 J/m²."]}, "run_times": {"this_property": ["The learned potential PET-OMat, first guess at the structure, which DFT may not use (6 atoms): 12 s on 4 vCPUs (AMD EPYC).", "The learned potential PET-OMat, screening and relaxations of candidate slabs, 3 runs (at most 112 atoms): from 68 s (1 face) to 3.4 min (12 faces) on 16 vCPUs (Intel Xeon), summing to 5.7 min.", "r²SCAN relaxation in a fixed cell, 5 runs (cell with vacuum): from 24 s (24 atoms, 49 k-points, 4 steps) to 2.6 min (48 atoms, 30 k-points, 7 steps) on 16 vCPUs (Intel Xeon), summing to 8.2 min.", "r²SCAN single point, 7 runs: from 22 s (12 atoms, 1,089 k-points) to 81 s (30 atoms, 105 k-points, cell with vacuum) on 16 vCPUs, summing to 5.9 min.", "r²SCAN single point, 2 runs (6 atoms): 88 s (2,160 k-points) and 2.0 min (2,100 k-points) on 4 vCPUs (Intel Xeon).", "Together these used 5.5 vCPU-hours.", "These runs were for 5 cuts of its faces together."]}}